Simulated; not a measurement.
{"formula": "BaSr2Mg2In2", "space_group": "R-3m", "property": "optical response and colour of a metal", "method": {"name": "r²SCAN", "program": "dft", "known_error": "In our tests on 21 metals, its reflectance near 633 nm missed the measured one by 4 percentage points in the median, but by 19 to 28 in copper, TiN and AuAl₂, and in an earlier test by 38 in VN."}, "notes": ["The spectrum is that of independent particles, without local fields or spin–orbit coupling. The free electrons' damping isn't calculated, but taken as 0.1 eV. The transitions between bands are smeared by 0.1 eV, and their lifetimes, which would smooth peaks and dips, are left out.", "A reflectance is a flat surface's at normal incidence, and the colour is that of its mirror reflection in daylight. They and ε are means over polarisations. The film is free-standing and has that mean ε, and the sunlight is AM1.5G. The sphere is far smaller than the wavelength, and a value for a range is a mean over photon energy. The dip is the lowest clear local minimum from 390 to 750 nm, and its place is only rough.", "The lowest plasmon is taken as the first energy at which ε₁ rises through zero with an ε₂ under 2, or under 5 if that zero is sharp. The strongest peak of energy loss can lie far higher. Over 8 eV ε₁ often grazes zero, so the plasmon can be many eV wide, and another zero could have counted. Its energy hasn't been tested against measurement."], "values": {"unscreened_plasma_energy_of_free_electrons_eV": 1.71, "least_unscreened_plasma_energy_over_polarisations_eV": 1.62, "polarisation_of_plasmon_and_onset": "none, as they are those of the mean ε", "lowest_plasmon_eV": 9.65, "interband_onset_eV": null, "reflectance_percent": {"450 nm": 47, "550 nm": 50, "633 nm": 53, "650 nm": 52}, "permittivity_at_633_nm": {"ε1": -1.2, "ε2": 18}, "dip_in_reflectance": {"wavelength_nm": 460, "reflectance_percent": 46}, "interband_ε2": {"0.5 eV": 17, "0.75 eV": 19, "1 eV": 23, "1.25 eV": 26, "1.5 eV": 26, "2 eV": 17, "3 eV": 11, "5 eV": 2.9}, "plasmonic_quality_−ε1/ε2_at_633_nm": 0.06, "colour_CIELAB": {"L*": 77, "a*": 1, "b*": 4, "C*": 4}, "sunlight_absorbed_by_an_opaque_piece_percent": 48, "daylight_through_a_10_nm_film_percent": 31, "width_of_hyperbolic_range_eV": 0.0, "absorption_of_a_small_sphere_in_water_um2_per_um3": {"400 to 700 nm": 20, "700 to 1350 nm": 5.1}, "mean_interband_ε2_from_800_to_2500_nm": 22}, "structure": {"cell": {"a": 5.233, "c": 32.042}, "sites": [["Ba", "3a", 0, 0, 0], ["Sr", "6c", 0, 0, 0.1286], ["Mg", "6c", 0, 0, 0.4072], ["In", "6c", 0, 0, 0.2535]], "relaxed_in": "r²SCAN", "starting_structure": "a calculated one from the Alexandria database"}, "ground_state": {"method": "r²SCAN", "program": "dft", "energy_above_hull_meV_per_atom": 39, "magnetic_order": "none"}, "notes_on_the_results": {"notes": ["The free electrons' plasma energy is 1.71 eV (1.8 across c and 1.6 along c). The mean ε₁ first rises through zero at 0.26 eV, but with an ε₂ of 44 that is too damped to count as a plasmon. The lowest zero that is sharp, or has little loss, is the plasmon at 9.65 eV.", "Up to 8 eV, the mean ε₂ of the transitions between bands has a local peak of 28 at 1.4 eV. It is already over 1 at 0.3 eV, the lowest energy that is looked at, so no onset is given. A clear window, in which it stays under 1 just above the plasmon, is looked for only where the plasmon lies under 5 eV.", "At 633 nm, by axis, ε is −2.7 + 18i across c and 1.9 + 18i along c. Depending on the polarisation, it reflects 55% across c and 50% along c, a contrast of 5 points.", "The absorption of a small sphere of it in water has no strong, clear peak between 0.5 and 5 eV, but rises to 172 μm² per μm³ by 5 eV. The sphere's plasmon needs ε₁ near −3.5 and a small ε₂.", "From 1.53 eV to 2.11 eV, ε₁ is negative for one polarisation and positive for another, and that is the widest of several such stretches. But to count as hyperbolic it has to be larger in size than ε₂ in both, and no such range is 0.05 eV wide. Within that stretch it comes nearest at 1.68 eV, where ε is −4.0 + 20i across c and 4.0 + 16i along c."]}, "run_times": {"this_property": ["r²SCAN single point with independent-particle optics (7 atoms, 338 k-points, 169-point k-mesh for the optics, 122 bands, k·p interpolation between the k-points): 78 s on 4 vCPUs (AMD EPYC)."]}}